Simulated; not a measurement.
{"formula": "ZrNi5P2", "space_group": "Immm", "property": "Bader charges", "method": {"name": "r²SCAN, with Bader's analysis of the density", "program": "our DFT code", "known_error": "In our tests on over 100 crystals, our DFT code's and VASP's mean charges of an element differed by 0.01 e in the median, and by about 0.3 e at most, in perchlorates, where our DFT code's match a calculation with all the electrons."}, "notes": ["A Bader charge is not an oxidation state: in a salt it's usually smaller, and in an alloy it also counts how the atoms share the space.", "Our own script averages the atoms' charges, and gives any maximum of the density on a bond between two like atoms of a non-metal or metalloid to those atoms.", "Electrons between the atoms, as in an electride, count as an atom's unless the density has a maximum there."], "structure": {"cell": {"a": 3.578, "b": 6.382, "c": 8.511}, "sites": [["Zr", "2a", 0, 0, 0], ["Ni", "2d", 0.5, 0, 0.5], ["Ni", "8l", 0, 0.1923, 0.35], ["P", "4j", 0.5, 0, 0.2482]], "relaxed_in": "r²SCAN", "starting_structure": "a calculated one from the Alexandria database"}, "values": {"mean_charges_e": {"Zr": 1.78, "Ni": -0.08, "P": -0.69}, "mean_basin_volumes_Å3": {"Zr": 13.5, "Ni": 11.2, "P": 13.7}}, "ground_state": {"method": "r²SCAN", "program": "our DFT code", "energy_above_hull_meV_per_atom": 58, "magnetic_order": "none"}, "run_times": {"this_property": ["Our DFT code, r²SCAN single point with Bader charges (8 atoms, 864 k-points): 34 s on 4 vCPUs (AMD EPYC)."]}}